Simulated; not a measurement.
{"fragment": "O2", "formula": "O2", "covered_by": "O*, 13 in the cell, or 13.4 a nm²", "face": "CsCl-type RuSi(110)", "about": "Part of a network of reactions for the thermal atomic layer deposition of RuSi on itself. The slab was cut from the crystal at rev-vdW-DF2's lattice (a = 2.931 Å), and is 6.3 Å thick, with its lowest 50% of atoms held and Ru and Si outermost. In rev-vdW-DF2 it had the lowest surface energy of 8 endings of 5 low-index faces that aren't polar, each in its smallest cell, at chemical potentials midway between those of the film's equilibria with its two neighbouring solids. In rev-vdW-DF2's tests of this slab with Cl, CO and an adatom, a finer k-mesh than the energies' moved an energy of adsorption by up to 0.03 eV (1.5%), a wider cell (where the site was the same) by 0.02 eV (1.1%), and more held layers by 0.04 eV (2.2%), where the percentages are of those energies' mean size. The film is taken to be this form of the crystal, though it may grow in another, or be amorphous.", "method": "Plane-wave PAW DFT in our DFT code. rev-vdW-DF2 made the structures and vibrations, from starts that learned potentials proposed, and r²SCAN+rVV10, optB88-vdW and RPBE are single points on those structures. optB88-vdW is close kin to rev-vdW-DF2, so their agreement shows little. RPBE has no dispersion, so it binds large fragments too weakly, to the slab and to each other. A star marks what is adsorbed. Energies are electronic, with no zero-point energy unless they say so. PET-MAD ran with D3 dispersion. The slab is Ru32Si32, with its lowest 32 atoms held, in a cell of 0.97 nm² by 22.5 Å, with a dipole correction. Its k-mesh is 2×2 shifted for structures and 3×3 for energies, which are extrapolated from a Gaussian smearing of 0.2 eV. Each energy had a search for lower electronic states. rev-vdW-DF2's also tested for a magnet, and the other methods have spin only where it found one. In a bond or a structure the slab's atoms are marked (s) and the layer's (l), and z is from the slab's highest atom under the layer alone. Atoms count as bonded within 1.22 times the sum of their covalent radii plus 0.1 Å, and hollows of different stacking aren't told apart. Wavenumbers are with the slab held still, so by the reduced mass the stretch of a bond to one of its atoms is too low, by up to about half where that atom is much the lighter. The layer is held still too, so the stretch of a heavy atom's bond to one of its light atoms can be several times too low. The layer's copies are spectators, and whatever the equation names is added to them. Every structure has that same count, which stay whole on the slab but are arranged anew, and its energy is taken against the layer alone, as its own search arranged it, which needn't be the lowest way. What is added can squeeze the spectators into the rest of a small cell, which can cost more than on a wide face at this coverage. Only a metal atom that is added, bare or in a complex, may bond to spectators, and not if one of its ligands is their like. Any other bond to one counts as another species, and so as another step. Whether such a layer would form, or last at a process's temperature, isn't tested here.", "the_layer_alone_in_rev-vdW-DF2": {"copies_by_their_bonds": {"O to 2 Ru and 1 Si": 5, "O to 2 Si": 5, "O to 1 Ru and 2 Si": 2, "O to 1 Ru and 1 Si": 1}, "copies_under_a_slab_atom": 1, "it_rebuilds_the_face": "It moves atoms of the slab by up to about 1.5 Å."}, "known_errors": ["Against 9 binding energies of H, O and small molecules on Ru, Rh and Ir, derived from measurements, the mean absolute error was 0.33 eV (29% of the mean size) in rev-vdW-DF2, 0.49 (43%) in r²SCAN+rVV10, 0.33 (29%) in optB88-vdW and 0.29 (25%) in RPBE. In rev-vdW-DF2, all of them were too strong. RPBE's error is mostly that of NH₃ and two alkanes, which it binds too weakly or not at all. In rev-vdW-DF2, 7 differences between them of over 0.2 eV (0.61 on average) were 25% off, and 100% had the right sign. So rev-vdW-DF2 missed our pass mark (0.2 eV and 25%, with differences under 50% off and 85% right in sign). Trends between faces are barely tested. No measured case had a halogen, a precursor or a large ligand, or was on Mo or a compound.", "That check is of clean faces. Among spectators only two values were checked, water's binding among O on Ru and CO's barrier to burning among O on Rh (with 0.44 of a layer, against the measured 0.5), and the mean absolute error was 0.18 eV (20% of the mean size) in rev-vdW-DF2, 0.33 (37%) in r²SCAN+rVV10, 0.18 (21%) in optB88-vdW and 0.27 (30%) in RPBE. These are too few for a pass.", "A lower arrangement may exist. A fragment that is no step's reactant has seldom had such a start.", "Of 161 random states and tops on covered faces, a search twice as long from another seed found one lower by over 0.1 eV for 29 (18%), by 1.12 eV at most, and only a higher one for 25. It found one for 1 of the 2 that had none.", "In 14 random cases with no spin in the narrower cells, VASP's r²SCAN+rVV10 gave the saddles' heights over their two ends within 0.008 eV of this program's on average (1.0% of their mean size), and 0.04 eV at worst."], "search": "The learned potential PET-MAD relaxed 56 starts, and then 32 changes to the lowest. The starts brought the free molecule down onto the layer or into a hole in it, or took its poses from the clean face, so a lower form may lie behind a barrier. Some were set aside, as one of the slab's atoms left its site (6 starts); it broke up (6 starts). Another learned potential relaxed the lowest again. DFT relaxed 4 of the proposed structures.", "reaction": "O2(g) → O2*", "its_energy_eV": {"covered": {"rev-vdW-DF2": -2.3, "r²SCAN+rVV10": -2.35, "optB88-vdW": -2.59, "RPBE": -1.41, "range": "1.18 eV, 55% of their mean size (0.29 eV without RPBE)", "signs": "agree"}}, "in_rev-vdW-DF2": {"bonded": "O to 1 Si (×2)", "bonds_to_the_slab_Å": {"O1–Si(s)": [1.67], "O2–Si(s)": [1.75]}, "own_bonds_Å": {"O1–O2": 1.49}, "bader_charge_e": -1.56, "bader_charges_e": {"O1": -0.81, "O2": -0.75}, "work_function_eV": {"the_layer_alone": 5.73, "with_it": 5.91}, "to_the_nearest_spectators_Å": ["O2–O(l) 2.30", "O2–O(l) 2.58", "O1–O(l) 2.64"], "structure_Å": "O1 0.00 0.00 1.70; O2 1.45 0.22 1.41; Si(s) -0.78 0.92 0.55; Si(s) 2.21 -0.75 0.17; O(l) 3.34 0.62 0.18; O(l) 1.07 -2.09 0.31; O(l) -2.34 0.29 0.52"}, "notes": ["So that value says nothing of the layer's effect, and isn't given."], "doubts": ["Some of these results are doubtful; see the notes after them."], "notes_on_the_results": {"doubts": ["O2*, with the layer, moves an atom of the slab by about 1.98 Å, so it doesn't simply lie on the face as that was cut.", "In rev-vdW-DF2 1 of 4 starts of O2* didn't stay as they were. The lowest of those became 2 O*, 2.36 eV below the given state, which may be short-lived.", "On PET-MAD 7 of 56 starts of O2* broke up, so it may split where it reaches the slab, as most of those starts put it in a ready hole in the layer. Its state is only the lowest that stayed whole."]}, "run_times": ["a search for a fragment's layers with the learned potential PET-MAD (84 atoms): 2,364 s on 16 vCPUs (AMD EPYC).", "anneals by molecular dynamics, and relaxations with a learned potential, and not DFT (77 atoms): 100 s on one shared H100.", "relaxations with a learned potential, and not DFT, 2 runs (77 to 79 atoms): 2 s each on one shared H100.", "rev-vdW-DF2 relaxation of a slab in our DFT code, 9 runs (77 to 79 atoms): 63 to 202 s each on 16 vCPUs (AMD EPYC).", "rev-vdW-DF2 single point on a slab in our DFT code, with a search for lower electronic states, 3 runs (77 to 79 atoms): 18 to 292 s each on 16 vCPUs (AMD EPYC).", "a search for a fragment's poses with the learned potential PET-MAD (66 atoms): 218 s on 16 vCPUs (AMD EPYC).", "a search for a fragment's poses among spectators with the learned potential PET-MAD, 2 runs (79 atoms): 291 to 390 s each on 16 vCPUs (AMD EPYC).", "r²SCAN+rVV10 single point on a slab in our DFT code, with a search for lower electronic states, 2 runs (77 to 79 atoms): 149 to 161 s each on 16 vCPUs (AMD EPYC).", "optB88-vdW single point on a slab in our DFT code, with a search for lower electronic states, 2 runs (77 to 79 atoms): 42 to 48 s each on 16 vCPUs (AMD EPYC).", "RPBE single point on a slab in our DFT code, with a search for lower electronic states, 2 runs (77 to 79 atoms): 27 to 32 s each on 16 vCPUs (AMD EPYC).", "rev-vdW-DF2 force constants of an adsorbate by finite differences in our DFT code (79 atoms): 137 s on 16 vCPUs (AMD EPYC)."]}